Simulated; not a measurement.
{"formula": "Li3GdAs2", "space_group": "P-3m1", "property": "band gap", "method": {"name": "HSE06, without phonons or spin–orbit coupling", "program": "dft", "known_error": "In our tests on 27 semiconductors to which it gave under 1 eV, HSE06 missed the measured gap by 0.2 eV on average."}, "notes": ["Whether the gap is direct is judged in the zone of the magnetic cell, which is twice as large as the crystal's primitive cell and folds its bands.", "HSE06 with spin–orbit coupling isn't set up here for magnets.", "The remaining notes are on the crystal's structure and ground state.", "r²SCAN can choose the wrong magnetic order, or give one to a crystal that really has none."], "caution": "The crystal's structure or ground state is in some doubt; see the notes after the results.", "structure": {"cell": {"a": 4.244, "c": 6.829}, "sites": [["Li", "1a", 0, 0, 0], ["Li", "2d", "1/3", "2/3", 0.1453], ["Gd", "1b", 0, 0, 0.5], ["As", "2d", "1/3", "2/3", 0.7528]], "relaxed_in": "r²SCAN", "starting_structure": "a calculated one, made by putting other elements into a structure from the Materials Project or the Crystallography Open Database and relaxing it with the learned potential PET-OMat"}, "values": {"band_gap_eV": 0.6, "gap_type": "indirect", "least_direct_gap_eV": 1.56, "band_gap_with_spin_orbit_eV": null}, "ground_state": {"method": "r²SCAN", "program": "dft", "energy_above_hull_meV_per_atom": 0, "band_gap_eV": 0.5, "magnetic_order": "antiferromagnetic", "kind_of_order_is_decided_in_this_method": false}, "notes_on_the_results": {"notes": ["The remaining notes are on the crystal's structure and ground state.", "The magnetic order is undecided, since the lowest states are too close to rank with confidence.", "The gap depends on the order: in r²SCAN and on the same k-points, another state, with a net moment of 7.0 μB per formula unit, has a gap that is 0.32 eV narrower."]}, "run_times": {"this_property": ["HSE06 single point with band energies, 2 runs (12 atoms, 36 k-points, bands at 2 k-points, spin-polarised): 53 to 60 s each on 16 vCPUs (Intel Xeon).", "PBEsol+U single point, 2 runs (12 atoms, 36 k-points, spin-polarised): 9 to 11 s each on 4 vCPUs (Intel Xeon).", "PBEsol+U search for the lowest filling of the orbitals (12 atoms, 36 k-points, spin-polarised, light settings): 12 s on 4 vCPUs (Intel Xeon).", "Together these used 32 vCPU-minutes."]}}